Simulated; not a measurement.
{"formula": "BaHI3O9", "space_group": "P2_1/c", "property": "point defect", "of": {"defect": "Na on Ba's site"}, "method": {"name": "r²SCAN supercell at one k-point, searched from several starting structures in PBEsol, corrected for its size, and set against HSE06's band edges", "program": "VASP 6.6.1, with our DFT code for the band edges and the permittivity, and pydefect 0.10.1 for the correction", "known_error": "Twenty-four acceptors' levels were 0.26 eV from measured ones on average, and mostly too deep; formation energies were 0.5 eV off for Schottky and Frenkel pairs, nearly all in halides, and a like calculation of neutral oxygen vacancies was 0.8 eV off."}, "notes": ["Charges from +3 to −1 were calculated, in a supercell of 112 atoms whose images lie 11.2 Å apart. There, at one mean-value k-point, away from Γ, VASP relaxed 16 defect structures with PBEsol, and then, with r²SCAN, the best at each charge that the defect held. A relaxation stops, often at its first step in the second functional, once it is predicted to gain under 4 meV more in the first or 8 meV in the second, and that gain is counted. One that runs out of steps may have up to 50 meV left. The size correction (after Kumagai and Oba) uses a static permittivity of 9.0 to 11.4 by axis.", "The band edges are HSE06's, by our DFT code, 4.7 eV apart. Aligned by the mean electrostatic potential, HSE06's valence-band top lies 0.58 eV below r²SCAN's, and its conduction-band bottom 0.32 eV above r²SCAN's, whose gap is 3.84 eV with the supercell's settings. These values leave out spin–orbit coupling, which narrows the ground state's gap by 0.11 eV. Unless it is said below, a deep level stays put while those edges move, so its depth changes by that edge's shift.", "Only the nearest neighbours are listed, so longer bonds may be left out.", "The remaining notes are on the crystal's structure and ground state.", "The gap in r²SCAN is typically 20 to 30% too narrow, by our tests.", "With spin–orbit coupling a gap in r²SCAN is usually too narrow, so it needn't be nearer the real one than the gap without."], "caution": "Some of these results are doubtful; see the notes after them.", "structure": {"cell": {"a": 7.793, "b": 8.038, "c": 13.849, "beta": 92.76}, "sites": [["Ba", "4e", 0.1513, 0.2041, 0.001], ["H", "4e", 0.2817, 0.6635, 0.6759], ["I", "4e", 0.0299, 0.5095, 0.2318], ["I", "4e", 0.3219, 0.6696, 0.9667], ["I", "4e", 0.4335, 0.2054, 0.2715], ["O", "4e", 0.0071, 0.1889, 0.6701], ["O", "4e", 0.0527, 0.5469, 0.6526], ["O", "4e", 0.1623, 0.1031, 0.3287], ["O", "4e", 0.1804, 0.5526, 0.0415], ["O", "4e", 0.2329, 0.6277, 0.4874], ["O", "4e", 0.3375, 0.7019, 0.7367], ["O", "4e", 0.3378, 0.1005, 0.8045], ["O", "4e", 0.4031, 0.2152, 0.1421], ["O", "4e", 0.485, 0.1758, 0.4524]], "relaxed_in": "r²SCAN", "starting_structure": "a measured one from the Crystallography Open Database"}, "values": {"stable_charges": null, "transition_levels": null, "formation_energy_with_fermi_level_at_valence_band_top_eV": null, "formation_energy_with_fermi_level_in_mid_gap_eV": null}, "ground_state": {"method": "r²SCAN", "program": "our DFT code", "energy_above_hull_meV_per_atom": 0, "magnetic_order": "none"}, "notes_on_the_results": {"notes": ["The defect's levels aren't settled, since at a charge of +3 the whole cell rearranged.", "The study goes on without counting those runs of the defect, so none of the numbers below is settled. That leaves no calculated state at a charge of +3, though one there may be stable. It may lie far lower, so any formation energy below may be far too high, and any charge beyond those that were calculated is a guess. As the Fermi level rises through the gap, the defect's charge goes from +2 to 0, then −1. (+2/0) isn't settled: it comes out 0.65 eV above the valence-band top and 4.08 eV below the conduction-band bottom, but would move towards the trapped hole's level by as much as that one is too deep, divided by its change of charge. The crossing (+2/−1) doesn't depend on that, and lies 0.84 eV above the valence-band top. (0/−1) lies 1.20 eV above the valence-band top and 3.53 eV below the conduction-band bottom: its hole traps itself on a pair of O that were 2.72 Å apart. That comes from the closed shell's own orbital, counted from the band edge, which avoids the self-interaction that spreads such a carrier. This level moves with that edge, so HSE06's shift is no part of its depth.", "At a charge of −1, it has 6 O at 2.35 to 3.23 Å, where Ba had 11 O at 2.70 to 3.27 Å (of which 5 O are now 3.27 to 3.79 Å away), and lies 0.6 Å off the site. At a charge of +2, with one unpaired electron and 87% of the atoms' spin on two O, it has 7 O at 2.43 to 3.02 Å, where Ba had 11 O at 2.70 to 3.27 Å (of which 4 O are now 3.13 to 3.77 Å away), and lies 0.8 Å off the site, and one O atom has moved 2.1 Å off its site, and two O have formed a bond of 1.30 Å. At a charge of 0 the defect has the trapped hole. It is shared by two O, which close from 2.72 to 2.35 Å and hold 57% and 37% of its orbital.", "Formation energy, not settled: 0.12 eV with the Fermi level in mid-gap (−0.02 eV at the valence-band top and −2.25 eV at the conduction-band bottom), with chemical potentials, counted from the elements at 0 K, of −4.14 eV for Na and −8.67 eV for Ba, in equilibrium with solid H₂O from the Materials Project, solid Ba(IO₃)₂ from the Materials Project and solid NaI₃O₈ from the Materials Project. By these energies the crystal can't form from H₂, I₂ and O₂ at 1000 K and 1 bar (−0.71 eV for H, −1.06 eV for I and −1.10 eV for O), so the growth that needs the least of those gases is taken, whether or not it is the best. Where the energy is below zero, the defect would form until it had moved the Fermi level.", "At a charge of 0 the defect can capture an electron from the conduction-band bottom, which frees 3.53 eV. Its luminescence isn't settled, since its levels aren't, so these numbers are only for information. The atoms then move, by 5.0 amu^½ Å in mass-weighted distance, and give 1.51 eV to phonons, so the emission peaks at 2.02 eV. Of that relaxation, 0.27 eV is the correction for the cell's size, mostly for the ions' polarisation beyond it. The motion and its forces are only those within the cell. By the forces that set off that motion, the phonons' mean energy is 50 meV, and so the Huang–Rhys factor is 30. That makes the band 0.65 eV wide at half its height in the cold, and 0.75 eV at 300 K. The two states' parabolas cross 0.67 eV up, which is the classical barrier to capture without light. Any error in HSE06's gap passes into these energies.", "At a charge of +3 at least one starting structure didn't settle, or rearranged the whole cell, and is left out.", "These further numbers aren't settled. A state at a charge of +3 isn't counted, since the whole cell rearranged. If it is counted, then by r²SCAN's own states, at +3, +2, +1, 0 and −1, without the trapped one, (+3/+2) lies 0.33 eV above the valence-band top.", "The remaining notes are on the crystal's structure and ground state.", "The ground state's band edges weren't searched for again with spin–orbit coupling, so its gap with that may be too wide."]}, "run_times": {"this_property": ["Our DFT code, r²SCAN single point (56 atoms, 12 k-points): 9 s on 16 vCPUs (AMD EPYC).", "Our DFT code, HSE06 single point with band energies (56 atoms, 8 k-points, bands at 2 k-points): 4.8 min on 32 vCPUs (AMD EPYC).", "Our DFT code, r²SCAN single point with band energies (56 atoms, 24 k-points, bands at 4 k-points): 20 s on 16 vCPUs (AMD EPYC).", "Our DFT code, r²SCAN DFPT Γ-point phonons, permittivity and Born charges with their ground state (56 atoms, 12 k-points, further k-points of its own for the field's response): 9.4 min on 16 vCPUs (Intel Xeon).", "pydefect, finite-size charge corrections, 35 runs: 2 to 3 s each on 4 vCPUs (Intel Xeon), summing to 77 s.", "Its runs, timed or not, include those on the perfect crystal, and any on an element, but not those behind its hull of competing phases."]}}